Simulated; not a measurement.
{"material": "an amorphous solid of 20.0% As, 80.0% Se by atoms", "nominal_atomic_percent": {"As": 20.0, "Se": 80.0}, "how_its_cells_were_made": "A learned potential (a NEP) cooled 6 melts of about 100 atoms (starting temperature 1200 K) at 0.7 K/ps, under 0.3 GPa, and another, PET-MAD, annealed them. VASP, in r²SCAN+rVV10 without spin, then relaxed each glass's atoms and volume at 0 K. The melts were cooled under a load, which was chosen to bring six trial glasses near their measured densities. So fast a quench leaves more disorder than a real glass has, and the composition may really crystallise or unmix.", "cell": "Number 3 of 6. One cell's values scatter about the glass's.", "atoms_in_the_cell": {"As": 20, "Se": 80}, "structure": {"method": "A learned potential's quench, last relaxed in r²SCAN+rVV10 by our DFT code.", "cubic_cell_side_angstrom": 14.403, "positions_angstrom": {"As": [[13.93, 0.53, 0.5], [12.43, 4.64, 4.4], [7.0, 12.23, 1.48], [8.89, 9.56, 5.21], [9.16, 5.25, 14.06], [6.5, 5.15, 9.6], [11.01, 12.73, 0.83], [0.75, 2.72, 7.63], [2.56, 14.17, 5.91], [0.05, 11.51, 0.72], [6.31, 1.36, 1.47], [6.47, 9.24, 2.96], [11.1, 12.57, 10.59], [6.51, 3.47, 4.18], [11.74, 3.24, 8.7], [13.06, 10.08, 8.99], [14.19, 8.32, 12.09], [4.03, 5.03, 1.86], [10.88, 7.34, 2.17], [9.98, 6.9, 10.53]], "Se": [[1.81, 11.35, 13.48], [8.78, 9.92, 2.79], [9.83, 14.09, 13.54], [4.7, 0.42, 5.16], [0.96, 10.38, 11.52], [8.78, 7.16, 7.44], [2.11, 6.12, 2.83], [1.95, 10.74, 5.58], [3.12, 13.45, 2.12], [5.73, 1.68, 8.42], [4.34, 2.78, 4.87], [6.84, 4.51, 13.86], [5.65, 13.8, 0.19], [8.11, 11.65, 6.15], [10.66, 3.04, 4.79], [13.48, 14.16, 8.44], [1.34, 2.49, 11.17], [3.27, 8.57, 0.81], [5.65, 5.63, 3.56], [5.58, 11.33, 10.4], [1.38, 5.13, 13.72], [6.91, 2.18, 13.68], [4.39, 6.06, 10.39], [1.6, 9.12, 7.21], [8.71, 12.59, 10.28], [3.06, 8.28, 3.12], [11.87, 1.52, 6.14], [2.4, 13.51, 10.01], [9.3, 4.56, 10.65], [12.83, 1.45, 9.93], [8.38, 7.28, 12.89], [8.05, 8.02, 9.56], [12.19, 3.98, 2.08], [8.19, 0.62, 4.61], [13.85, 7.88, 9.72], [2.65, 4.07, 7.99], [10.56, 1.85, 14.06], [14.04, 9.13, 1.09], [9.84, 8.9, 13.83], [0.89, 2.14, 1.73], [13.58, 4.52, 7.83], [4.87, 9.48, 11.7], [12.67, 12.02, 13.61], [6.52, 10.46, 14.27], [1.82, 7.05, 12.34], [5.86, 5.31, 7.3], [2.82, 1.19, 0.89], [0.99, 2.57, 5.2], [9.59, 13.26, 5.27], [11.44, 13.0, 8.25], [11.0, 6.8, 8.18], [4.1, 8.28, 9.77], [1.37, 0.2, 11.8], [12.18, 0.01, 2.08], [4.83, 6.86, 0.42], [13.71, 0.93, 4.81], [11.85, 9.36, 7.04], [12.75, 1.99, 13.32], [1.48, 13.39, 3.74], [11.2, 6.74, 4.47], [14.16, 9.25, 3.4], [6.67, 8.61, 5.31], [12.64, 6.03, 1.07], [8.58, 0.54, 10.43], [8.92, 5.96, 1.92], [5.5, 11.47, 3.2], [5.55, 2.97, 10.34], [2.37, 5.5, 6.04], [11.64, 4.25, 10.92], [11.33, 10.15, 10.67], [8.53, 0.75, 2.25], [4.55, 13.25, 11.11], [8.08, 1.39, 8.32], [3.69, 12.1, 6.52], [12.41, 11.41, 5.76], [12.1, 10.48, 3.67], [8.52, 10.68, 13.05], [7.68, 4.29, 6.16], [3.31, 7.52, 6.67], [2.81, 3.63, 12.66]]}}, "density": {"method": "The volume that VASP's r²SCAN+rVV10 gave after the learned potential's quench.", "known_error": "It was about 4% under the measured density in 32 chalcogenide glasses and films.", "g_per_cm3": 4.34}, "thermal_conductivity": {"method": "Calculated by the harmonic theory of Allen and Feldman, in r²SCAN+rVV10 without spin, by our plane-wave PAW DFT code. That relaxed the cell's atoms again at its volume, to 0.003 eV/Å, and found its force constants by perturbation theory, at 300 eV and Γ. They were interpolated to 4×4×4 wavevectors, with the long-ranged forces of the Born charges. A mode's diffusivity sums its couplings to the others by the heat flux, and we gave that sum's delta function a Gaussian's standard deviation of 0.35 meV, which is four spacings of the lower half of the modes. The modes have Bose–Einstein statistics, and the structure is frozen at every temperature. Anharmonicity, the long free paths of sound waves, any electrons' heat and a film's interfaces are left out.", "known_error": "It usually reads low, and it failed its check on changes. For about 35 chalcogenide glasses and films at room temperature, it gave a median of about 0.75 of the measured value, and 0.6 to 1.15 for eight in ten. Most bulk selenides read about 0.7, as did Ge₂Sb₂Te₅, the best-measured film, while one laboratory's films and two Te-rich glasses mostly read high. It followed the changes among bulk Ge–Ga–Se glasses, but among like tellurides it did worse than assuming none. Other temperatures are unchecked, and many such glasses soften or crystallise below 600 K.", "cautions": ["Some of these results are doubtful; see the notes after them."], "at_300_k_w_per_m_k": 0.146, "along_x_y_and_z_at_300_k_w_per_m_k": [0.12, 0.185, 0.131], "by_temperature_w_per_m_k": {"100 K": 0.133, "150 K": 0.14, "200 K": 0.143, "250 K": 0.145, "300 K": 0.146, "400 K": 0.146, "500 K": 0.147, "600 K": 0.147}, "notes_on_the_results": {"cautions": ["In this cell, some interpolated modes away from Γ are imaginary, and are left out."]}}, "dielectric_response": {"method": "Perturbation theory in r²SCAN+rVV10 by our DFT code, on one shifted k-point, with the ions' part from the harmonic modes at Γ. One soft mode can dominate that part in a cell.", "known_error": "These weren't checked against measurements, and defect levels in a quenched cell's gap can inflate them. In 99 chalcogenide cells the electronic constant was a median 6% above that of a method in VASP, and the static one 9%.", "electronic_dielectric_constant": 7.94, "static_dielectric_constant": 10.6, "mean_born_charges_e": {"As": 1.7, "Se": -0.43}}, "run_times": ["r²SCAN+rVV10 relaxation, perturbation theory with a field and Allen–Feldman sums in our DFT code (100 atoms): 1,526 s on 16 vCPUs (AMD EPYC)."]}